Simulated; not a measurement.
{"formula": "Ca2CoSi2O7", "space_group": "P-42_1m", "property": "infrared spectrum", "method": {"name": "r²SCAN+U (U = 2.3 eV on Co), from the harmonic vibrations at Γ and the Born charges, with those charges from Berry phases, and with the electronic permittivity in HSE06", "program": "dft", "known_error": "In our tests of r²SCAN on 200 measured infrared and Raman lines of 41 crystals, half of the frequencies were within 1.6% and nine in ten within 7%, soft ones worst, but no intensity was compared with a measurement; none of those tests was on a magnet."}, "notes": ["In our tests HSE06's electronic permittivity was 5% below the measured one in MnO, and 7 to 25% below PBEsol+U's in four oxides.", "By symmetry, the optical modes are 10A1 + 7B1, seen in Raman spectra alone; 10B2 + 18E, seen in both Raman and infrared spectra; and 6A2, seen in neither.", "The lines are at their harmonic, transverse frequencies. Stability away from Γ wasn't calculated. Intensities are areas, averaged over directions and for a mole of the formula as it's written. A relative one has the largest as 100, and is null where symmetry forbids the line. Brackets give the direction of the field that is absorbed. Only the main shares of the kinetic energy are given. A line with no motion named may still stretch bonds.", "The remaining notes are on the crystal's structure and ground state.", "In our tests on oxides, the gap in r²SCAN with a U missed measured ones by 0.5 eV on average, and was about as often too wide as too narrow.", "r²SCAN+U can choose the wrong magnetic order, or give one to a crystal that really has none."], "values": {"infrared_active_lines": 28, "strongest_line_cm-1": 909, "its_intensity_km_per_mol": 1530, "total_intensity_km_per_mol": 7330, "highest_polar_longitudinal_frequency_cm-1": 1090, "lines": [{"frequency_cm-1": 47, "symmetry": "A2", "relative_intensity": null, "raman_active": false, "kinetic_energy": "O 48%, Ca 47%"}, {"frequency_cm-1": 65, "symmetry": "E (⊥ c)", "relative_intensity": 1, "raman_active": true, "kinetic_energy": "O 49%, Ca 26%, Co 16%"}, {"frequency_cm-1": 83, "symmetry": "B1", "relative_intensity": null, "raman_active": true, "kinetic_energy": "Ca 80%"}, {"frequency_cm-1": 117, "symmetry": "E (⊥ c)", "relative_intensity": 32, "raman_active": true, "kinetic_energy": "O 40%, Ca 37%, Co 16%"}, {"frequency_cm-1": 125, "symmetry": "A1", "relative_intensity": null, "raman_active": true, "kinetic_energy": "Ca 91%"}, {"frequency_cm-1": 128, "symmetry": "B1", "relative_intensity": null, "raman_active": true, "kinetic_energy": "O 48%, Co 28%, Si 16%"}, {"frequency_cm-1": 133, "symmetry": "E (⊥ c)", "relative_intensity": 0, "raman_active": true, "kinetic_energy": "O 50%, Ca 20%, Co 20%"}, {"frequency_cm-1": 155, "symmetry": "E (⊥ c)", "relative_intensity": 2, "raman_active": true, "kinetic_energy": "O 47%, Ca 33%"}, {"frequency_cm-1": 162, "symmetry": "E (⊥ c)", "relative_intensity": 9, "raman_active": true, "kinetic_energy": "Ca 60%, Co 18%, O 17%"}, {"frequency_cm-1": 162, "symmetry": "B1", "relative_intensity": null, "raman_active": true, "kinetic_energy": "O 45%, Co 41%"}, {"frequency_cm-1": 170, "symmetry": "B2 (∥ c)", "relative_intensity": 9, "raman_active": true, "kinetic_energy": "Ca 48%, O 33%, Co 17%"}, {"frequency_cm-1": 195, "symmetry": "A1", "relative_intensity": null, "raman_active": true, "kinetic_energy": "O 62%, Si 27%", "motion": "shifts Si₂O₇ groups"}, {"frequency_cm-1": 197, "symmetry": "E (⊥ c)", "relative_intensity": 0, "raman_active": true, "kinetic_energy": "O 58%, Co 17%"}, {"frequency_cm-1": 199, "symmetry": "B2 (∥ c)", "relative_intensity": 2, "raman_active": true, "kinetic_energy": "Co 47%, O 21%, Ca 20%"}, {"frequency_cm-1": 211, "symmetry": "A2", "relative_intensity": null, "raman_active": false, "kinetic_energy": "Ca 48%, O 36%, Si 16%"}, {"frequency_cm-1": 213, "symmetry": "A1", "relative_intensity": null, "raman_active": true, "kinetic_energy": "O 46%, Ca 35%, Si 19%"}, {"frequency_cm-1": 244, "symmetry": "A2", "relative_intensity": null, "raman_active": false, "kinetic_energy": "O 96%", "motion": "bends Si₂O₇ groups"}, {"frequency_cm-1": 246, "symmetry": "B1", "relative_intensity": null, "raman_active": true, "kinetic_energy": "O 99%", "motion": "bends Si₂O₇ groups"}, {"frequency_cm-1": 259, "symmetry": "E (⊥ c)", "relative_intensity": 12, "raman_active": true, "kinetic_energy": "Ca 52%, O 45%"}, {"frequency_cm-1": 264, "symmetry": "A1", "relative_intensity": null, "raman_active": true, "kinetic_energy": "Ca 59%, O 40%"}, {"frequency_cm-1": 265, "symmetry": "B2 (∥ c)", "relative_intensity": 5, "raman_active": true, "kinetic_energy": "O 65%, Ca 27%", "motion": "bends Si₂O₇ groups"}, {"frequency_cm-1": 275, "symmetry": "E (⊥ c)", "relative_intensity": 13, "raman_active": true, "kinetic_energy": "Co 43%, O 33%, Ca 16%"}, {"frequency_cm-1": 286, "symmetry": "B2 (∥ c)", "relative_intensity": 22, "raman_active": true, "kinetic_energy": "Ca 49%, O 40%"}, {"frequency_cm-1": 307, "symmetry": "A1", "relative_intensity": null, "raman_active": true, "kinetic_energy": "O 93%", "motion": "bends Si₂O₇ groups"}, {"frequency_cm-1": 311, "symmetry": "E (⊥ c)", "relative_intensity": 0, "raman_active": true, "kinetic_energy": "O 64%, Si 19%", "motion": "bends Si₂O₇ groups"}, {"frequency_cm-1": 337, "symmetry": "E (⊥ c)", "relative_intensity": 6, "raman_active": true, "kinetic_energy": "O 76%", "motion": "bends Si₂O₇ groups"}, {"frequency_cm-1": 367, "symmetry": "B2 (∥ c)", "relative_intensity": 6, "raman_active": true, "kinetic_energy": "O 59%, Ca 24%, Si 17%", "motion": "bends Si₂O₇ groups"}, {"frequency_cm-1": 427, "symmetry": "B1", "relative_intensity": null, "raman_active": true, "kinetic_energy": "O 74%, Si 25%", "motion": "bends Si₂O₇ groups"}, {"frequency_cm-1": 445, "symmetry": "A2", "relative_intensity": null, "raman_active": false, "kinetic_energy": "O 63%, Si 33%", "motion": "bends Si₂O₇ groups"}, {"frequency_cm-1": 452, "symmetry": "E (⊥ c)", "relative_intensity": 78, "raman_active": true, "kinetic_energy": "O 74%, Si 23%", "motion": "bends Si₂O₇ groups"}, {"frequency_cm-1": 471, "symmetry": "A1", "relative_intensity": null, "raman_active": true, "kinetic_energy": "O 94%", "motion": "bends Si₂O₇ groups"}, {"frequency_cm-1": 475, "symmetry": "B2 (∥ c)", "relative_intensity": 1, "raman_active": true, "kinetic_energy": "O 92%", "motion": "bends Si₂O₇ groups"}, {"frequency_cm-1": 481, "symmetry": "E (⊥ c)", "relative_intensity": 0, "raman_active": true, "kinetic_energy": "O 73%, Si 20%", "motion": "bends Si₂O₇ groups"}, {"frequency_cm-1": 481, "symmetry": "B1", "relative_intensity": null, "raman_active": true, "kinetic_energy": "O 68%, Co 17%", "motion": "bends Si₂O₇ groups"}, {"frequency_cm-1": 501, "symmetry": "A2", "relative_intensity": null, "raman_active": false, "kinetic_energy": "O 97%", "motion": "bends Si₂O₇ groups"}, {"frequency_cm-1": 535, "symmetry": "E (⊥ c)", "relative_intensity": 0, "raman_active": true, "kinetic_energy": "O 73%, Si 19%", "motion": "bends Si₂O₇ groups"}, {"frequency_cm-1": 595, "symmetry": "E (⊥ c)", "relative_intensity": 0, "raman_active": true, "kinetic_energy": "O 79%", "motion": "bends Si₂O₇ groups"}, {"frequency_cm-1": 613, "symmetry": "A1", "relative_intensity": null, "raman_active": true, "kinetic_energy": "O 73%, Si 27%", "motion": "bends Si₂O₇ groups"}, {"frequency_cm-1": 614, "symmetry": "B2 (∥ c)", "relative_intensity": 24, "raman_active": true, "kinetic_energy": "O 78%, Si 16%", "motion": "bends Si₂O₇ groups"}, {"frequency_cm-1": 656, "symmetry": "A1", "relative_intensity": null, "raman_active": true, "kinetic_energy": "O 50%, Si 49%", "motion": "stretches Si–O symmetrically"}, {"frequency_cm-1": 671, "symmetry": "B2 (∥ c)", "relative_intensity": 0, "raman_active": true, "kinetic_energy": "Si 52%, O 47%", "motion": "stretches Si–O symmetrically"}, {"frequency_cm-1": 839, "symmetry": "E (⊥ c)", "relative_intensity": 37, "raman_active": true, "kinetic_energy": "O 88%", "motion": "stretches Si–O symmetrically"}, {"frequency_cm-1": 906, "symmetry": "B2 (∥ c)", "relative_intensity": 6, "raman_active": true, "kinetic_energy": "O 76%, Si 23%", "motion": "stretches Si–O symmetrically"}, {"frequency_cm-1": 907, "symmetry": "A1", "relative_intensity": null, "raman_active": true, "kinetic_energy": "O 79%, Si 21%", "motion": "stretches Si–O symmetrically"}, {"frequency_cm-1": 909, "symmetry": "E (⊥ c)", "relative_intensity": 100, "raman_active": true, "kinetic_energy": "O 57%, Si 43%", "motion": "stretches Si–O antisymmetrically"}, {"frequency_cm-1": 909, "symmetry": "B1", "relative_intensity": null, "raman_active": true, "kinetic_energy": "O 60%, Si 40%", "motion": "stretches Si–O antisymmetrically"}, {"frequency_cm-1": 980, "symmetry": "E (⊥ c)", "relative_intensity": 24, "raman_active": true, "kinetic_energy": "O 68%, Si 32%", "motion": "stretches Si–O antisymmetrically"}, {"frequency_cm-1": 988, "symmetry": "A2", "relative_intensity": null, "raman_active": false, "kinetic_energy": "O 59%, Si 40%", "motion": "stretches Si–O antisymmetrically"}, {"frequency_cm-1": 1012, "symmetry": "A1", "relative_intensity": null, "raman_active": true, "kinetic_energy": "O 55%, Si 45%", "motion": "stretches Si–O antisymmetrically"}, {"frequency_cm-1": 1015, "symmetry": "B2 (∥ c)", "relative_intensity": 73, "raman_active": true, "kinetic_energy": "O 52%, Si 47%", "motion": "stretches Si–O antisymmetrically"}, {"frequency_cm-1": 1028, "symmetry": "E (⊥ c)", "relative_intensity": 13, "raman_active": true, "kinetic_energy": "O 73%, Si 27%", "motion": "stretches Si–O antisymmetrically"}]}, "structure": {"cell": {"a": 7.832, "c": 5.004}, "sites": [["Ca", "4e", 0.1692, 0.6692, 0.4992], ["Co", "2a", 0, 0, 0], ["Si", "4e", 0.3592, 0.8592, 0.0699], ["O", "2c", 0, 0.5, 0.8149], ["O", "4e", 0.3571, 0.8571, 0.7507], ["O", "8f", 0.0817, 0.1863, 0.7755]], "relaxed_in": "r²SCAN+U (U = 2.3 eV on Co)", "starting_structure": "a calculated one from the Materials Project"}, "ground_state": {"method": "r²SCAN+U", "program": "dft", "energy_above_hull_meV_per_atom": 15, "magnetic_order": "antiferromagnetic"}, "notes_on_the_results": {"notes": ["The Born charges, as means over directions and each element's atoms, are 2.44 for Ca, 2.04 for Co, 2.91 for Si and −1.82 for O."]}, "run_times": {"this_property": ["r²SCAN+U finite-difference Γ-point phonons with their ground state (24 atoms, 45 k-points, spin-polarised): 25 min on 16 vCPUs (AMD EPYC).", "r²SCAN+U single point with Berry-phase polarisation (24 atoms, 45 k-points, spin-polarised): 1.9 min on 4 vCPUs (AMD EPYC).", "r²SCAN+U single point with Berry-phase polarisation, 23 runs (24 atoms, 45 k-points, spin-polarised): 47 s to 1.9 min each on 16 vCPUs (AMD EPYC), summing to 31 min.", "HSE06 single point (24 atoms, 8 k-points, spin-polarised): 88 s on 16 vCPUs (AMD EPYC).", "HSE06 DFPT permittivity and Born charges with their ground state (24 atoms, 8 k-points, spin-polarised): 8.5 min on 16 vCPUs (AMD EPYC).", "Together these used 18 vCPU-hours."]}}